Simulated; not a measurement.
{"formula": "Cs2CoFeS4", "space_group": "Fddd", "property": "Bader charges", "method": {"name": "r²SCAN+rVV10, with Bader's analysis of the density", "program": "our DFT code", "known_error": "In our tests on over 100 crystals, our DFT code's and VASP's mean charges of an element differed by 0.01 e in the median, and by about 0.3 e at most, in perchlorates, where our DFT code's match a calculation with all the electrons."}, "notes": ["A Bader charge is not an oxidation state: in a salt it's usually smaller, and in an alloy it also counts how the atoms share the space.", "Our own script averages the atoms' charges, and gives any maximum of the density on a bond between two like atoms of a non-metal or metalloid to those atoms.", "Electrons between the atoms, as in an electride, count as an atom's unless the density has a maximum there.", "The remaining notes are on the crystal's structure and ground state.", "Without a U, r²SCAN+rVV10 can turn an insulating sulfide or selenide with moments into a metal, as r²SCAN did GaV₄S₈ in our tests, though most such metals had no gap in HSE06 either.", "r²SCAN+rVV10 can give a metal moments that are too large, or that the real one lacks, and can choose the wrong order."], "caution": "The crystal's structure or ground state is in some doubt; see the notes after the results.", "structure": {"origin_choice": 2, "cell": {"a": 5.474, "b": 13.691, "c": 24.159}, "sites": [["Cs", "16g", 0.125, 0.125, 0.4483], ["Co", "8a", 0.125, 0.125, 0.125], ["Fe", "8b", 0.125, 0.125, 0.625], ["S", "32h", 0.1273, 0.2842, 0.9252]], "relaxed_in": "r²SCAN+rVV10", "starting_structure": "a calculated one from the Alexandria database"}, "values": {"mean_charges_e": {"Cs": 0.83, "Co": 0.87, "Fe": 1.11, "S": -0.91}, "mean_basin_volumes_Å3": {"Cs": 37.2, "Co": 11.7, "Fe": 11.4, "S": 32.2}}, "ground_state": {"method": "r²SCAN+rVV10", "program": "our DFT code", "energy_above_hull_meV_per_atom": 13, "magnetic_order": "ferrimagnetic", "kind_of_order_is_decided_in_this_method": false}, "notes_on_the_results": {"notes": ["The remaining notes are on the crystal's structure and ground state.", "The magnetic order is undecided, since the lowest states are too close to rank with confidence."]}, "run_times": {"this_property": ["Our DFT code, r²SCAN+rVV10 single point with Bader charges (16 atoms, 225 k-points, spin-polarised): 2.4 min on 16 vCPUs (Intel Xeon)."]}}